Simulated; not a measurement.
{"formula": "BaCa2PdO5", "space_group": "Immm", "property": "Seebeck coefficient against doping and temperature", "of": {"carriers": "holes"}, "method": {"name": "Boltzmann equation at a constant relaxation time, on HSE06's bands with spin–orbit coupling, as our own script fitted them to its levels and r²SCAN's", "program": "The DFT code and BoltzTraP2 26.3.1", "known_error": "In our tests on five undoped semimetals at 300 K, it had the wrong sign in two, and missed the measured coefficients by 8 to 79 μV/K, while it gave another, Fe₂VAl, a false gap of about 1 eV. In later tests with the DFT code on ScAs and WSi₂, whose bands overlap by over 1 eV, it had the right signs, and missed their small coefficients by up to 7 μV/K. In our tests on 16 doped crystals with gaps under 1 eV in r²SCAN, it missed 66 measured coefficients by 20 μV/K in the median, and nine in ten by under 70."}, "notes": ["BoltzTraP2 interpolated the bands from 414 k-points that symmetry leaves distinct, and misses further points near the edges by about 1 meV.", "Each mass is that of one parabolic band with as many holes and the same conductivity or Seebeck coefficient.", "While one sign of carrier conducts, the coefficient depends on how the relaxation time changes with energy, and not on its length. The second set of values has scattering in proportion to the density of states, which in doped crystals missed measurements by more, nearly always falling short, and sometimes had the wrong sign.", "Doping only moves the Fermi level in the static crystal's bands, which is crude at 10²¹ per cm³. Phonon drag and polarons are left out, and whether the crystal can be so doped or so heated isn't calculated."], "caution": "Some of these results are doubtful; see the notes after them.", "structure": {"cell": {"a": 3.893, "b": 5.786, "c": 11.12}, "sites": [["Ba", "2a", 0, 0, 0], ["Ca", "4j", 0.5, 0, 0.2891], ["Pd", "2c", 0.5, 0.5, 0], ["O", "2d", 0.5, 0, 0.5], ["O", "8l", 0, 0.2345, 0.3646]], "relaxed_in": "r²SCAN", "starting_structure": "a calculated one, made by putting other elements into a structure from the Materials Project or the Crystallography Open Database and relaxing it with the learned potential PET-OMat"}, "values": {"net_doping_per_cm3": [1e+18, 1e+19, 1e+20, 1e+21], "seebeck_coefficient_microvolt_per_K": {"300 K": [636, 438, 240, 59], "600 K": [706, 508, 310, 128], "900 K": [639, 574, 379, 196]}, "seebeck_coefficient_with_scattering_by_density_of_states_microvolt_per_K": {"300 K": [616, 418, 222, 30], "600 K": [669, 471, 272, 72], "900 K": [232, 507, 316, 119]}, "seebeck_coefficient_by_axis_microvolt_per_K": {"a": {"300 K": [636, 438, 240, 60], "600 K": [705, 507, 309, 126], "900 K": [550, 568, 374, 190]}, "b": {"300 K": [637, 438, 240, 54], "600 K": [700, 501, 303, 117], "900 K": [759, 568, 371, 189]}, "c": {"300 K": [642, 445, 254, 127], "600 K": [824, 626, 433, 267], "900 K": [815, 693, 496, 301]}}, "conductivity_over_relaxation_time_1e18_per_ohm_m_s": {"300 K": [0.015, 0.15, 1.4, 12], "600 K": [0.011, 0.11, 1.1, 9.1], "900 K": [0.0089, 0.082, 0.81, 6.9]}, "conductivity_over_relaxation_time_by_axis_1e18_per_ohm_m_s": {"a": {"300 K": [0.025, 0.25, 2.5, 20], "600 K": [0.019, 0.19, 1.9, 15], "900 K": [0.016, 0.14, 1.4, 12]}, "b": {"300 K": [0.018, 0.18, 1.8, 14], "600 K": [0.014, 0.14, 1.4, 11], "900 K": [0.0098, 0.096, 0.95, 7.9]}, "c": {"300 K": [0.00073, 0.0073, 0.071, 0.73], "600 K": [0.00091, 0.0091, 0.093, 1.1], "900 K": [0.0012, 0.012, 0.12, 1.3]}}, "undoped_seebeck_coefficient_microvolt_per_K": {"900 K": -698}, "undoped_seebeck_coefficient_with_scattering_by_density_of_states_microvolt_per_K": {"900 K": -766}, "undoped_seebeck_coefficient_by_axis_microvolt_per_K": {"a": {"900 K": -771}, "b": {"900 K": 448}, "c": {"900 K": -472}}, "undoped_conductivity_over_relaxation_time_1e18_per_ohm_m_s": {"900 K": 0.0079}, "undoped_conductivity_over_relaxation_time_by_axis_1e18_per_ohm_m_s": {"a": {"900 K": 0.022}, "b": {"900 K": 0.0013}, "c": {"900 K": 0.00067}}, "undoped_carriers_of_each_sign_per_cm3": {"900 K": 9.1e+16}, "fermi_level_below_the_valence_band_top_eV": {"300 K": [-0.14, -0.08, -0.01, 0.1], "600 K": [-0.32, -0.2, -0.08, 0.07], "900 K": [-0.54, -0.36, -0.18, 0.02]}, "conductivity_mass_in_electron_masses": {"300 K": [1.9, 1.9, 2.0, 2.5], "600 K": [2.5, 2.5, 2.5, 3.1], "900 K": [3.4, 3.4, 3.5, 4.1]}, "seebeck_mass_in_electron_masses": {"300 K": [3.0, 3.0, 2.9, 2.0], "600 K": [2.6, 2.6, 2.6, 2.5], "900 K": [2.9, 2.9, 2.9, 3.1]}, "highest_power_factor_over_relaxation_time_1e10_W_per_m_K2_s": {"300 K": 9.3, "600 K": 16, "900 K": 27}, "doping_at_that_power_factor_per_cm3": {"300 K": 2e+20, "600 K": 5e+20, "900 K": 1e+21}, "seebeck_coefficient_at_that_power_factor_microvolt_per_K": {"300 K": 175, "600 K": 175, "900 K": 196}, "gap_of_these_bands_eV": 1.29}, "ground_state": {"method": "r²SCAN", "program": "dft", "energy_above_hull_meV_per_atom": 37, "magnetic_order": "none"}, "notes_on_the_results": {"notes": ["The bands are r²SCAN's, corrected by a fit to HSE06's own levels at 67 k-points. Near the edges the fit misses a point that is left out of it by about 14 meV, on average.", "The bands have a gap of 1.29 eV, against an overlap of 0.02 eV in r²SCAN with spin–orbit coupling.", "Within 0.3 eV of their top, the valence bands have maxima at the zone-boundary point k = (0.5, 0, 0.5) (one valley), at a point near k = (0.47, 0, 0.01) (2 valleys, 0.25 eV lower), at Γ (one valley, 0.28 eV lower) and at a point near k = (0.12, 0, 1) (2 valleys, 0.29 eV lower). Here k is in the reciprocal axes of the conventional cell. Near the valence band's top the fit misses one of HSE06's own levels by 38 meV, so a valley there may be only the fit's, and the holes' masses and coefficients may be well off. Valleys with a barrier of under 15 meV between them count as one.", "If the real crystal has a gap, even HSE06 may leave it too narrow or closed, since the structure was relaxed without one, which can move the bonds that set it.", "The undoped crystal's own electrons and holes change the coefficient by 10 μV/K or more up to 10¹⁸ per cm³ at 900 K, and the second set's often at heavier doping and lower temperature too. Those values hang on the gap, and on giving electrons and holes the same relaxation time.", "The undoped values hang on the gap, and the coefficient above all on the assumption that electrons and holes have the same relaxation time. At 900 K they hold only for a perfect crystal, since a real one's defects can outnumber so few carriers. At 300 and 600 K the gap is too wide for the sums to give them.", "The values without an axis are for grains of all orientations side by side. It can conduct under 5% as well along c as it does at best, so the coefficient there is of little use, and a few carriers of the other sign can set it.", "The highest power factor is sought among the dopings of 10¹⁷ to 10²¹ per cm³ that give the coefficient the carriers' own sign, and leave the Fermi level within 0.5 eV of the gap. At 900 K it is still rising at one of those limits.", "The remaining notes are on the crystal's structure and ground state.", "The ground state's bands, in r²SCAN, touch or overlap only slightly, and that functional can close a real gap."]}, "run_times": {"this_property": ["r²SCAN+SOC single point with band energies, 5 runs (9 atoms, 432 k-points): from 20 s (bands at 12 k-points) to 68 s (bands at 163 k-points) on 16 vCPUs (Intel Xeon), summing to 3.7 min.", "Gaussian-process model of a hybrid's correction to the bands, 4 runs: 2 to 3 s each on 4 vCPUs (Intel Xeon), summing to 9 s.", "HSE06+SOC single point with band energies, 3 runs (9 atoms, 45 k-points, light settings): from 57 s to 97 s (both of those: bands at 17 k-points) on 16 vCPUs (Intel Xeon), summing to 3.7 min.", "BoltzTraP2, band interpolation and Boltzmann transport (9 atoms, 9 bands, 414 irreducible k-points): 8 s on 4 vCPUs (Intel Xeon).", "BoltzTraP2, band interpolation and search for valleys (9 atoms, 9 bands, 414 irreducible k-points): 4 s on 4 vCPUs (Intel Xeon).", "Together these used 2.0 vCPU-hours."]}}